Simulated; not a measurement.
{"formula": "Ag7NiF12", "space_group": "R-3", "property": "core-level shift in X-ray photoemission", "of": {"line": "Ag 3d", "reference": "silver, in space group 225"}, "method": {"name": "r²SCAN without a U or spin–orbit coupling, with a core electron lifted to the Fermi level on one atom in a supercell of 40 atoms, and the valence electrons relaxed (ΔSCF). Our own script subtracts the reference crystal's result", "program": "VASP 6.6.1", "known_error": "Our only tests on magnets were ten lines of Fe, Co, Ni, NiO, Co₃Sn₂S₂, CuBi₂O₄ and VN (to which r²SCAN gives moments), of which divalent Cu's lay 1.5 eV below the measured one, and the others from 0.7 below to 0.4 above, while in ionic oxides without moments most lines were about 1 eV too high."}, "notes": ["The sites of Ag are numbered as the structure lists them, and a value without a site is the mean over its atoms.", "A positive shift is a higher binding energy than the reference's. The initial-state part is from the level's depth in the ground state, and the screening part is positive where the hole is screened less well than in the reference. Satellites, vibrations and surfaces are left out.", "The level's depth is from the crystal's own cell, and the screening part from two runs of the supercell with the same settings, with the hole and without. There the hole's atom is a species of its own, and the others may have softer PAW files.", "The reference was calculated at its measured structure.", "The remaining notes are on the crystal's structure and ground state.", "r²SCAN+U can choose the wrong magnetic order, or give one to a crystal that really has none."], "caution": "Some of these results are doubtful; see the notes after them.", "values": {"binding_energy_from_the_fermi_level_eV": 365.81, "binding_energy_shift_eV": -2.49, "initial_state_part_eV": -2.45, "screening_part_eV": -0.04, "binding_energy_from_the_fermi_level_by_site_eV": {"Ag1": 366.0, "Ag2": 365.78}, "binding_energy_shift_by_site_eV": {"Ag1": -2.3, "Ag2": -2.52}, "initial_state_part_by_site_eV": {"Ag1": -3.37, "Ag2": -2.3}, "screening_part_by_site_eV": {"Ag1": 1.08, "Ag2": -0.22}, "counted_from": "the Fermi level", "reference_counted_from": "the Fermi level"}, "structure": {"cell": {"a": 15.493, "c": 5.869}, "sites": [["Ag", "3a", 0, 0, 0], ["Ag", "18f", 0.076, 0.2454, 0.5053], ["Ni", "3b", 0, 0, 0.5], ["F", "18f", 0.0467, 0.6031, 0.0202], ["F", "18f", 0.0458, 0.9247, 0.6967]], "relaxed_in": "r²SCAN+U (U = 2.4 eV on Ni)", "starting_structure": "a calculated one from the Alexandria database"}, "ground_state": {"method": "r²SCAN+U", "program": "our DFT code", "energy_above_hull_meV_per_atom": 93, "magnetic_order": "ferromagnetic"}, "notes_on_the_results": {"notes": ["The spins were started in the crystal's ferromagnetic order, but without its U. The reference, silver, is calculated with no moments allowed, so any shift includes what the moments themselves do.", "A magnetic oxide or halide that has no gap here may be a false metal, whose orbitals can rearrange throughout the supercell once the hole lowers the symmetry, and so make the hole too cheap. A cell of 20 atoms gives the same cost within 0.1 eV, which shows no sign of such a rearrangement. It doesn't tell whether the real crystal has a gap.", "The remaining notes are on the crystal's structure and ground state.", "The ground state's Fermi level lies about 0.6 eV below a gap of about 1.5 eV, with 3 holes between them for every 20 atoms.", "The crystal comes out as a metal with its U, which suits insulators: a U favours moments, and an order of charges or orbitals that would open a gap can be missed."]}, "run_times": {"this_property": ["VASP, r²SCAN ground state with its core levels, 2 runs: 19 s (1 atom, 23×23×23 k-mesh) and 4.7 h (20 atoms, 250 k-points, spin-polarised) on 16 vCPUs (AMD EPYC).", "VASP, r²SCAN ΔSCF core-level binding energy from a ground state and a core-hole run, 5 runs: from 3.0 min (27 atoms, 4×4×4 k-mesh) to 57 min (40 atoms, 28 k-points, spin-polarised) on 16 vCPUs, summing to 2.4 h.", "Together these used 113 vCPU-hours.", "Its runs, timed or not, include those on its reference."]}}